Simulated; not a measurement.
{"formula": "KH2PO4", "space_group": "P2_1/c", "property": "band gap", "method": {"name": "HSE06, without phonons or spin–orbit coupling, but for the values that name the coupling", "program": "dft"}, "notes": ["HSE06's band edges were sought on its k-mesh, at points where the ground state's bands lie at or near their edges, and where its own levels pointed to a narrower gap. So a place that symmetry doesn't fix is usually taken from those bands, and is only rough.", "Coordinates of k are in the reciprocal axes of the conventional cell."], "values": {"band_gap_eV": 7.31, "gap_type": "indirect", "valence_top_at": "near k = (0.49, 0.29, −0.07)", "conduction_bottom_at": "Γ", "least_direct_gap_eV": 7.37, "least_direct_gap_at": "Γ", "band_gap_with_spin_orbit_eV": 7.31}, "measured": ["Measured on KH2PO4 (tetragonal paraelectric, I-42d): band gap 7.6 eV.", "Measured on KH2PO4 (I-42d): band gap 7.0 eV (298 K).", "Measured on KH2PO4 (I-42d): band gap 6.95 eV (298 K)."], "structure": {"cell": {"a": 6.169, "b": 4.479, "c": 13.956, "beta": 92.02}, "sites": [["K", "4e", 0.2339, -0.0076, 0.3709], ["H", "2a", 0, 0, 0], ["H", "2b", 0.5, 0, 0], ["H", "4e", 0.2637, 0.4828, 0.188], ["P", "4e", 0.2603, 0.0224, 0.1256], ["O", "4e", 0.103, 0.1683, 0.0506], ["O", "4e", 0.154, 0.7179, 0.6839], ["O", "4e", 0.3434, 0.2181, 0.6938], ["O", "4e", 0.4611, 0.6032, 0.5764]], "relaxed_in": "r²SCAN", "starting_structure": "a calculated one from the Materials Project"}, "ground_state": {"method": "r²SCAN", "program": "dft", "energy_above_hull_meV_per_atom": 12, "band_gap_eV": 6.19, "magnetic_order": "none"}, "notes_on_the_results": {"notes": ["Spin–orbit coupling doesn't change the gap in r²SCAN on this structure, and so is taken not to change HSE06's.", "The remaining notes are on the crystal's structure and ground state.", "The crystal lies 12 meV per atom above another structure of this formula, a measured one (COD 1008175) in space group Fdd2."], "on_the_method": {"known_error": "In our tests on 19 crystals other than halides to which it gave over 6 eV, HSE06 missed the measured gap, mostly an edge of absorption, by 0.65 eV on average, and was usually too narrow."}}, "run_times": {"this_property": ["HSE06 single point with band energies (32 atoms, 18 k-points, bands at 7 k-points): 20 s on 16 vCPUs (AMD EPYC).", "r²SCAN+SOC single point with band energies (32 atoms, 24 k-points, with a search for the band edges over many further k-points): 15 s on 16 vCPUs (AMD EPYC).", "Together these used 9.3 vCPU-minutes.", "Of these, the runs added for a study of the band edges with spin–orbit coupling (methods run: r²SCAN+SOC) used 4.0 vCPU-minutes.", "A calculation may also rest on runs that weren't added for it."]}}